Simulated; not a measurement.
{"material": "amorphous Si₆₆Ca₃₄ oxynitride with 55% N", "family": "silicate glasses and oxynitrides", "design": {"base": "Si", "second": "Ca", "second_percent": 34, "third": null, "third_percent": 0, "fourth": null, "fourth_percent": 0, "nitrogen": 55}, "nominal_atomic_percent": {"Ca": 14.77, "N": 31.11, "O": 25.45, "Si": 28.67}, "method": "One cell of this glass, which learned potentials quenched from the melt and DFT then relaxed. One cell's values scatter about the glass's. Springs kept the hot anions from pairing. So fast a quench leaves more disorder than a real glass has, and the composition may really crystallise or unmix. VASP then calculated the cells in r²SCAN+rVV10 at one k-point, without spin. A cell counts as relaxed if no force is over 0.15 eV/Å. A learned potential proposes how the ions follow a strain or a field, and directions in which it slides are pinned. That can leave one cell's modulus a fifth too high. The moduli are Voigt's averages, an upper bound. Neighbours are counted within 1.32 times the cation's usual distance to its three nearest anions, and their means are over the cations. The mean bond length averages each kind of bond's median. The formation energy is from the elements' crystals and molecules, whose runs had their own cutoff and k-meshes, with no correction. The electrons' responses are plain r²SCAN's. The spectrum is of independent electrons on a finer mesh, with the empty bands raised by HSE06's shift. Tauc's line is fitted where α is 30,000 to 200,000 per cm, and no gap is given where it ends well below the cells' lowest transitions. The index is at 633 nm, from ε∞ in a finite field, with that spectrum's dispersion.", "check_against_measurements": {"summary": "Against measurements on dense films and bulk glasses of oxides and oxynitrides, this method's mean error, and its root-mean-square error in a change, were: density 1% low and 5% (45 cases); Young's modulus 18% low and 21% (29 cases); index 1% high and 3% (34 cases); dielectric constant κ 3% low and 37% (76 cases); Tauc gap 13% low and 23% (31 cases, and 1 with no value). Over amorphous materials of all sorts, they were 1% high and 2% for 50 bond lengths, and 1% high and 13% for 53 coordination numbers. No formation energy or thermal conductivity was compared.", "properties": {"density": {"bar": "met", "least_change_taken_as_resolved": "12%"}, "Young's modulus": {"bar": "missed, with an error in a change of 21% (23% among films), against a bar of 11% and 64% for predicting no change", "least_change_taken_as_resolved": "26%"}, "refractive index": {"bar": "missed, with an error in a change of 4.1% among films, against a bar of 3.5% and 19% for predicting no change", "least_change_taken_as_resolved": "7%"}, "dielectric constant κ": {"bar": "missed, with an error in a change of 37% (45% among films), against a bar of 15% and 90% for predicting no change", "least_change_taken_as_resolved": "45%"}, "Tauc gap": {"bar": "missed, with an error in a change of 23%, against a bar of 9% and 39% for predicting no change", "least_change_taken_as_resolved": "26%"}, "mean bond length": {"bar": "missed, with an error in a change of 2.7% among films, against a bar of 2% and 22% for predicting no change", "least_change_taken_as_resolved": "4%"}, "mean coordination number": {"bar": "missed, with an error in a change of 13% (15% among films), against a bar of 10% and 69% for predicting no change", "least_change_taken_as_resolved": "17%"}}}, "atoms_in_the_cell": {"Ca": 14, "N": 30, "O": 25, "Si": 28}, "density_g_per_cm3": 3.014, "youngs_modulus_gpa": 147.144, "mean_coordination": 4.976, "mean_bond_length_angstrom": 2.081, "formation_energy_ev_per_atom": -2.102, "bulk_modulus_gpa": 108.639, "shear_modulus_gpa": 57.737, "failures": [], "structure_from_the_learned_potential": {"cubic_cell_side_angstrom": 10.619, "positions_angstrom": {"Ca": [[4.937, 6.7, 6.145], [7.529, 5.89, 10.514], [9.569, 8.393, 9.906], [2.453, 1.28, 7.036], [7.405, 3.981, 7.613], [1.334, 6.026, 6.101], [2.088, 3.566, 10.134], [10.462, 3.178, 2.873], [5.873, 4.701, 3.649], [5.664, 0.325, 5.494], [9.227, 0.141, 6.123], [7.202, 8.45, 2.883], [2.182, 6.944, 9.348], [2.661, 10.367, 0.198]], "N": [[9.573, 6.812, 5.462], [4.924, 8.81, 3.182], [5.324, 8.888, 7.051], [3.775, 5.401, 10.099], [0.228, 7.535, 3.085], [9.998, 4.394, 7.256], [9.232, 9.536, 4.028], [0.76, 8.928, 5.627], [2.958, 2.31, 4.207], [6.598, 1.999, 9.069], [2.567, 9.02, 7.33], [2.423, 3.485, 1.787], [5.775, 7.342, 0.613], [3.968, 8.705, 9.605], [9.139, 5.226, 3.176], [3.429, 0.675, 2.383], [8.734, 3.914, 9.798], [0.026, 9.985, 8.36], [8.792, 6.275, 8.603], [7.131, 2.369, 1.002], [9.158, 1.256, 2.403], [9.814, 2.625, 5.081], [6.841, 9.449, 9.455], [6.399, 0.416, 3.081], [3.613, 6.195, 2.252], [3.061, 7.52, 4.797], [8.885, 1.06, 9.563], [8.269, 8.459, 7.05], [4.177, 0.601, 8.368], [3.147, 10.471, 5.176]], "O": [[2.477, 8.725, 2.298], [9.109, 6.987, 1.088], [5.742, 5.391, 8.036], [1.869, 4.828, 4.034], [4.983, 2.914, 2.487], [1.029, 8.043, 0.275], [6.993, 6.644, 4.277], [4.086, 3.294, 8.306], [7.274, 0.069, 7.36], [0.874, 0.618, 3.652], [0.132, 1.747, 7.429], [5.789, 4.756, 1.053], [4.514, 2.426, 10.618], [3.174, 5.776, 7.534], [0.669, 5.134, 9.52], [1.709, 3.459, 6.204], [5.182, 10.131, 0.801], [4.204, 4.497, 5.206], [7.268, 2.125, 6.023], [0.131, 9.863, 1.664], [7.446, 2.904, 3.545], [1.153, 1.437, 9.827], [7.772, 4.571, 5.399], [0.274, 7.456, 7.733], [0.777, 5.428, 1.713]], "Si": [[2.797, 3.787, 4.964], [8.167, 2.97, 5.011], [5.442, 8.808, 10.435], [0.947, 8.454, 1.821], [10.207, 8.231, 4.547], [9.214, 7.123, 7.206], [10.523, 0.929, 8.936], [4.247, 5.02, 8.506], [0.006, 3.128, 6.463], [8.426, 5.863, 4.547], [7.528, 1.561, 2.516], [5.623, 3.108, 1.002], [4.083, 9.465, 8.114], [9.835, 4.897, 8.865], [2.238, 5.062, 2.393], [2.488, 0.662, 3.893], [3.434, 2.41, 2.556], [10.054, 0.004, 2.974], [7.365, 0.447, 8.951], [0.85, 8.971, 7.366], [10.026, 6.265, 2.23], [8.025, 2.483, 10.151], [3.58, 7.8, 3.184], [2.546, 8.938, 5.554], [4.646, 6.067, 0.762], [4.999, 10.322, 2.436], [4.87, 1.98, 9.022], [6.877, 9.047, 7.684]]}}, "structure_relaxed_by_dft": {"cubic_cell_side_angstrom": 10.61, "positions_angstrom": {"Ca": [[4.945, 6.69, 6.129], [7.535, 5.888, 10.527], [9.559, 8.398, 9.918], [2.467, 1.301, 7.019], [7.408, 3.971, 7.603], [1.344, 6.041, 6.069], [2.09, 3.547, 10.131], [10.457, 3.188, 2.848], [5.893, 4.695, 3.636], [5.673, 0.295, 5.47], [9.217, 0.159, 6.107], [7.194, 8.429, 2.861], [2.167, 6.935, 9.326], [2.666, 10.345, 0.204]], "N": [[9.575, 6.801, 5.461], [4.926, 8.804, 3.184], [5.317, 8.871, 7.046], [3.768, 5.396, 10.086], [0.241, 7.52, 3.095], [9.967, 4.385, 7.261], [9.218, 9.532, 4.019], [0.751, 8.929, 5.627], [2.933, 2.311, 4.212], [6.589, 2.004, 9.053], [2.564, 9.017, 7.328], [2.42, 3.492, 1.792], [5.78, 7.333, 0.625], [3.962, 8.687, 9.604], [9.113, 5.219, 3.171], [3.432, 0.679, 2.387], [8.725, 3.919, 9.809], [0.014, 9.968, 8.372], [8.805, 6.285, 8.629], [7.115, 2.358, 1.006], [9.159, 1.266, 2.38], [9.829, 2.635, 5.064], [6.834, 9.435, 9.448], [6.407, 0.408, 3.081], [3.596, 6.204, 2.24], [3.055, 7.516, 4.797], [8.878, 1.065, 9.549], [8.261, 8.436, 7.036], [4.164, 0.596, 8.361], [3.146, 10.463, 5.176]], "O": [[2.472, 8.737, 2.303], [9.09, 7.018, 1.112], [5.742, 5.365, 8.03], [1.86, 4.833, 4.031], [4.978, 2.915, 2.502], [1.034, 8.027, 0.276], [6.985, 6.651, 4.282], [4.063, 3.286, 8.292], [7.267, 0.059, 7.349], [0.87, 0.602, 3.642], [0.141, 1.735, 7.413], [5.778, 4.751, 1.054], [4.503, 2.423, 10.606], [3.175, 5.774, 7.509], [0.682, 5.111, 9.519], [1.709, 3.48, 6.215], [5.166, 10.125, 0.797], [4.215, 4.491, 5.172], [7.294, 2.108, 6.013], [0.113, 9.842, 1.653], [7.451, 2.902, 3.539], [1.166, 1.431, 9.812], [7.766, 4.568, 5.396], [0.281, 7.446, 7.724], [0.758, 5.418, 1.716]], "Si": [[2.791, 3.788, 4.964], [8.182, 2.974, 5.001], [5.438, 8.794, 10.433], [0.945, 8.441, 1.825], [10.191, 8.228, 4.543], [9.213, 7.105, 7.21], [10.516, 0.927, 8.928], [4.236, 5.009, 8.493], [0.01, 3.131, 6.464], [8.419, 5.867, 4.55], [7.526, 1.561, 2.511], [5.612, 3.103, 1.007], [4.079, 9.45, 8.113], [9.83, 4.891, 8.871], [2.232, 5.069, 2.388], [2.484, 0.66, 3.895], [3.426, 2.41, 2.562], [10.039, 0.005, 2.962], [7.354, 0.45, 8.942], [0.849, 8.97, 7.366], [10.01, 6.264, 2.239], [8.02, 2.483, 10.158], [3.577, 7.799, 3.186], [2.541, 8.935, 5.554], [4.636, 6.067, 0.759], [4.997, 10.316, 2.434], [4.859, 1.976, 9.009], [6.872, 9.026, 7.675]]}}, "run_times": ["melt and quench on the learned potential PET-MAD-S 1.6 (with VASP's single points, to correct its pressure), 6 runs (97 to 103 atoms): 5,312 to 5,981 s each on 4 vCPUs (AMD EPYC).", "r²SCAN+rVV10 relaxation in VASP, 6 runs (97 to 103 atoms): 256 to 690 s each on 16 vCPUs (AMD EPYC, Intel Xeon).", "r²SCAN response to a field in VASP, 4 runs (97 to 103 atoms): 845 to 1,074 s each on 16 vCPUs (AMD EPYC, Intel Xeon).", "r²SCAN+rVV10 force constants in VASP, 4 runs (97 to 103 atoms): 319 to 634 s each on 16 vCPUs (AMD EPYC, Intel Xeon).", "r²SCAN+rVV10 elastic constants in VASP, 6 runs (97 to 103 atoms): 473 to 803 s each on 16 vCPUs (AMD EPYC, Intel Xeon).", "HSE06 levels in VASP, 4 runs (97 to 103 atoms): 116 to 198 s each on 16 vCPUs (AMD EPYC).", "r²SCAN optical spectrum in VASP, 4 runs (97 to 103 atoms): 417 to 674 s each on 16 vCPUs (AMD EPYC, Intel Xeon)."]}